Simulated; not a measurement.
{"formula": "Ti2Zn3", "space_group": "I4/mmm", "property": "optical response and colour of a metal", "method": {"name": "r²SCAN", "program": "dft", "known_error": "In our tests on 21 metals, its reflectance near 633 nm missed the measured one by 4 percentage points in the median, but by 19 to 28 in copper, TiN and AuAl₂, and in an earlier test by 38 in VN."}, "notes": ["The spectrum is that of independent particles, without local fields or spin–orbit coupling. The free electrons' damping isn't calculated, but taken as 0.1 eV. The transitions between bands are smeared by 0.1 eV, and their lifetimes, which would smooth peaks and dips, are left out.", "A reflectance is a flat surface's at normal incidence, and the colour is that of its mirror reflection in daylight. They and ε are means over polarisations. The film is free-standing and has that mean ε, and the sunlight is AM1.5G. The sphere is far smaller than the wavelength, and a value for a range is a mean over photon energy.", "These are the figures of the magnetic order that is given, and can change much with that order. The plasma energy and colour can be far off if the moments are false.", "The lowest plasmon is taken as the first energy at which ε₁ rises through zero with an ε₂ under 2, or under 5 if that zero is sharp. The strongest peak of energy loss can lie far higher. Over 8 eV ε₁ often grazes zero, so the plasmon can be many eV wide, and another zero could have counted. Its energy hasn't been tested against measurement.", "The remaining notes are on the crystal's structure and ground state.", "r²SCAN can give a metal moments that are too large, or that the real one lacks, and can choose the wrong order."], "values": {"unscreened_plasma_energy_of_free_electrons_eV": 4.58, "least_unscreened_plasma_energy_over_polarisations_eV": 2.93, "polarisation_of_plasmon_and_onset": "across c", "lowest_plasmon_eV": 14.93, "interband_onset_eV": null, "reflectance_percent": {"450 nm": 48, "550 nm": 49, "633 nm": 53, "650 nm": 54}, "permittivity_at_633_nm": {"ε1": -0.92, "ε2": 19}, "interband_ε2": {"0.5 eV": 39, "0.75 eV": 34, "1 eV": 25, "1.25 eV": 23, "1.5 eV": 22, "2 eV": 18, "3 eV": 15, "5 eV": 8.6}, "plasmonic_quality_−ε1/ε2_at_633_nm": 0.05, "colour_CIELAB": {"L*": 76, "a*": 2, "b*": 2, "C*": 3}, "sunlight_absorbed_by_an_opaque_piece_percent": 43, "daylight_through_a_10_nm_film_percent": 27, "width_of_hyperbolic_range_eV": 0.0, "absorption_of_a_small_sphere_in_water_um2_per_um3": {"400 to 700 nm": 15, "700 to 1350 nm": 6.2}, "mean_interband_ε2_from_800_to_2500_nm": 27}, "structure": {"cell": {"a": 2.821, "c": 18.893}, "sites": [["Ti", "4e", 0, 0, 0.3977], ["Zn", "2a", 0, 0, 0], ["Zn", "4e", 0, 0, 0.2045]], "relaxed_in": "r²SCAN", "starting_structure": "a calculated one from the Alexandria database"}, "ground_state": {"method": "r²SCAN", "program": "dft", "energy_above_hull_meV_per_atom": 34, "magnetic_order": "antiferromagnetic"}, "notes_on_the_results": {"notes": ["The free electrons' plasma energy is 4.58 eV (5.2 across c and 2.9 along c). The plasmon is given for light polarised across c, where the crystal conducts best. That polarisation's ε₁ first rises through zero at 1.47 eV, but with an ε₂ of 19 that is too damped to count as a plasmon. The lowest zero that is sharp, or has little loss, is the plasmon at 14.93 eV.", "For light polarised across c, the ε₂ of the transitions between bands is already over 1 at 0.3 eV, the lowest energy that is looked at, so no onset is given. A clear window, in which it stays under 1 just above the plasmon, is looked for only where the plasmon lies under 5 eV.", "At 633 nm, by axis, ε is 0.61 + 18i across c and −4.0 + 20i along c. Depending on the polarisation, it reflects 51% across c and 58% along c, a contrast of 7 points.", "The absorption of a small sphere of it in water has no strong, clear peak between 0.5 and 5 eV, but rises to 57 μm² per μm³ by 5 eV. The sphere's plasmon needs ε₁ near −3.5 and a small ε₂.", "From 1.51 eV to 2.90 eV, ε₁ is negative for one polarisation and positive for another, and that is the widest of several such stretches. But to count as hyperbolic it has to be larger in size than ε₂ in both, and no such range is 0.05 eV wide. Within that stretch it comes nearest at 2.50 eV, where ε is 3.2 + 15i across c and −3.0 + 14i along c."]}, "run_times": {"this_property": ["r²SCAN single point with independent-particle optics (10 atoms, 800 k-points, 129 bands, k·p interpolation between the k-points, spin-polarised): 80 s on 16 vCPUs (AMD EPYC)."]}}